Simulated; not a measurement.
{"formula": "EuCuOSe", "space_group": "P4/nmm", "property": "relaxed structure and formation energy", "method": {"name": "r²SCAN", "program": "dft", "known_error": "On compounds other than oxides and halides in our tests, it missed measured formation enthalpies by 0.06 eV per atom and volumes by 1.6% on average. Its competing phases and elements may have used any of our builds. Put on one zero, their energies agreed within 0.13 meV per atom in nine of ten, but about one magnetic run in fifty ended in another state."}, "notes": ["A learned potential took the relaxation's first steps, and DFT finished it. No distortion of lower symmetry was looked for, except any that an order of spins or orbitals brings, so the crystal may be unstable against one.", "The hull is built from a list of measured and predicted phases of these elements, in the same method. Most of those were relaxed by a learned potential and then loosely by DFT, which in a few left the potential's cell as it was.", "In our tests the cohesive energies of 22 transition metals missed by 0.4 eV per atom on average, and a compound carries its elements' errors in proportion.", "The states at the Fermi level are averaged over about 0.1 eV.", "Our list of phases has no other structure of this formula, so none was compared.", "r²SCAN can make the volume of a compound of divalent Eu 5% too small. It also binds trivalent Eu too weakly, by about 0.6 eV for each Eu atom beyond its usual error, in our test against measurement.", "r²SCAN can choose the wrong magnetic order in a metal."], "caution": "Some of these results are doubtful; see the notes after them.", "values": {"formation_energy_eV_per_atom": -1.85, "energy_above_hull_meV_per_atom": 0, "cohesive_energy_eV_per_atom": 4.71, "band_gap_eV": 0.0, "states_at_fermi_level_per_eV_per_atom": 0.89, "unenhanced_sommerfeld_coefficient_mJ_per_K2_per_mol_of_atoms": 2.11, "density_g_per_cm3": 7.34, "volume_Å3_per_atom": 17.57, "magnetic_order": "ferromagnetic", "kind_of_order_is_decided_in_this_method": false, "net_moment_μB_per_formula_unit": 6.18, "dimensions_of_bonding": 3, "is_polar": false, "nearest_neighbours_Å": {"Eu–O": 2.29, "Cu–Se": 2.48}, "neighbours": {"Eu": "4 O at 2.29 Å and 4 Se at 3.35 Å [EuO₄Se₄ square antiprism]", "Cu": "4 Se at 2.48 Å and 4 Cu at 2.80 Å [CuSe₄ tetrahedron]", "O": "4 Eu at 2.29 Å", "Se": "4 Cu at 2.48 Å and 4 Eu at 3.35 Å"}, "shortest_distances_of_other_pairs_Å": {"Eu–Eu": 3.62, "Eu–Cu": 3.87}, "lowest_mixture_of_other_formulas": [{"formula": "Eu3O3Se", "space_group": "C2/m", "share_of_atoms": 0.583, "formation_energy_eV_per_atom": -2.963, "structure_is_by_analogy": true}, {"formula": "Cu3Se2", "space_group": "P-42_1m", "share_of_atoms": 0.417, "formation_energy_eV_per_atom": -0.191, "structure_is_from": "the Materials Project"}], "energy_above_that_mixture_meV_per_atom": -42}, "structure": {"origin_choice": 2, "cell": {"a": 3.964, "c": 8.943}, "sites": [["Eu", "2c", 0.25, 0.25, 0.3719], ["Cu", "2a", 0.75, 0.25, 0], ["O", "2b", 0.75, 0.25, 0.5], ["Se", "2c", 0.25, 0.25, 0.8338]], "relaxed_in": "r²SCAN", "before_relaxation": {"source": "a calculated one from the Materials Project", "space_group": "P4/nmm", "origin_choice": 2, "cell": {"a": 4.022, "c": 8.993}, "sites": [["Eu", "2c", 0.25, 0.25, 0.375], ["Cu", "2a", 0.75, 0.25, 0], ["O", "2b", 0.75, 0.25, 0.5], ["Se", "2c", 0.25, 0.25, 0.836]]}}, "notes_on_the_results": {"notes": ["Through its 4 O and 4 Se, Eu shares faces with 4 Eu, edges with 4 Eu and 4 Cu, and corners with 4 Eu and 8 Cu. Through its 4 Se, Cu shares edges with 4 Eu and 4 Cu, and corners with 8 Eu and 4 Cu (Cu–Se–Cu 106°).", "The formation energy is relative to distorted bcc Eu (antiferromagnetic in r²SCAN), fcc Cu, O₂ molecules and trigonal Se.", "The relaxed crystal is itself among the listed phases, one from the Materials Project, and the Materials Project or the COD lists a sample in its space group.", "Its Eu has a moment of about 6 μB, which marks it as trivalent, or nearly so. The real trivalent ion has no moment in its ground state, since its orbital moment, which is left out here, cancels its spin. r²SCAN also puts its one empty majority-spin 4f level at or just above the Fermi level, which closes any real gap or makes it far too narrow.", "The magnetic order is undecided, since the lowest states are too close to rank with confidence.", "It has no gap, as the valence and conduction bands overlap, by at least 0.30 eV. r²SCAN puts europium's filled 4f states too high, which often closes a gap, and then makes its magnetic order unreliable. In that functional the crystal's electrons nearly fill whole bands, so the real one may well be a semiconductor."]}, "run_times": {"relaxation_and_ground_state": ["r²SCAN single point, 11 runs (spin-polarised): from 9 s (8 atoms, 100 k-points, light settings) to 30 s (8 atoms, 648 k-points) on 4 vCPUs (AMD EPYC), summing to 3.1 min.", "r²SCAN single point, 6 runs (spin-polarised): from 14 s (16 atoms, 128 k-points, light settings) to 39 s (32 atoms, 64 k-points, light settings) on 16 vCPUs (AMD EPYC), summing to 2.9 min.", "r²SCAN relaxation (8 atoms, 294 k-points, spin-polarised, 5 steps): 10 s on 16 vCPUs (AMD EPYC).", "r²SCAN single point with band energies (8 atoms, 648 k-points, bands at 160 k-points, spin-polarised): 21 s on 16 vCPUs (AMD EPYC).", "r²SCAN single point with band energies (8 atoms, 648 k-points, bands at 3 k-points, spin-polarised): 31 s on 4 vCPUs (AMD EPYC).", "Together these used 68 vCPU-minutes."]}}